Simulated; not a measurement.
{"formula": "Ca2Cu5Au12", "space_group": "R-3m", "property": "orbital make-up of the electronic states", "method": {"name": "r²SCAN, with Löwdin's projections of the states", "program": "our DFT code", "known_error": "In our tests on 61 crystals, our DFT code and VASP agreed within 0.05 eV on a centre and 1 point on a share nine times in ten, but another choice of orbitals often changes a share by 10 to 60% of itself, and typically moves a centre by 0.1 eV, or by 0.3 for an early metal's d and 0.7 for a metal's p."}, "notes": ["Our DFT code projects the states on free atoms' orbitals, made orthogonal by Löwdin's method, and our own script averages over energy, so counts and shares are approximate.", "A shell's centre is the mean energy of the middle 80% of its filled states, over all its element's atoms, and its marks are the means around their 10% and 90% points. Its count includes its share of the bonds, so a formally empty shell has one too.", "Energies are from the Fermi level, and states are counted down to −12 eV. A shell may have gaps between its marks, so its centre is a mean and needn't be a level. Weight in a distant band can pull a mark far out, and the centre too.", "Densities of states are of both spins, and are converged to about 5%, except beside narrow peaks and in dips. Those at the Fermi level are averaged over about 0.1 eV, so beside a steep edge they take in its tail.", "The empty d shell of Ca is projected on for the shares, and not for the counts.", "The d shell of Ca is wide enough to take in part of the neighbours' states, so its weight at the Fermi level can be too high.", "These states are calculated without spin–orbit coupling, which would split Au 5d."], "caution": "Some of these results are doubtful; see the notes after them.", "structure": {"cell": {"a": 9.215, "c": 13.81}, "sites": [["Ca", "6c", 0, 0, 0.3406], ["Cu", "6c", 0, 0, 0.0922], ["Cu", "9d", 0.5, 0, 0.5], ["Au", "18f", 0.3039, 0, 0], ["Au", "18h", 0.1554, 0.8446, 0.1797]], "relaxed_in": "r²SCAN", "starting_structure": "a calculated one from the Alexandria database"}, "values": {"filled_shells": {"Cu 3d": {"electrons_per_atom": 9.8, "centre_eV": -2.55, "lower_mark_eV": -4.4, "upper_mark_eV": -1.8}, "Au 5d": {"electrons_per_atom": 9.8, "centre_eV": -4.67, "lower_mark_eV": -6.4, "upper_mark_eV": -2.6}}, "states_at_the_fermi_level_per_eV_per_atom": 0.3, "mean_states_per_eV_per_atom_in_ranges_from_the_fermi_level": {"−1.5 to 0 eV": 0.29, "−0.3 to 0 eV": 0.29, "0 to 0.3 eV": 0.29, "0 to 1.5 eV": 0.34}, "shares_at_the_fermi_level_percent": {"Au 5d": 17, "Cu 3d": 8, "Ca 3d": 8, "the rest": 66}, "states_at_the_fermi_level_per_eV_per_atom_of_its_element": {"Ca 3d": 0.23, "Cu 3d": 0.095, "Au 5d": 0.081}}, "ground_state": {"method": "r²SCAN", "program": "our DFT code", "energy_above_hull_meV_per_atom": 44, "magnetic_order": "none"}, "notes_on_the_results": {"notes": ["Within 1.5 eV of the Fermi level the density of states, per eV and atom and averaged over about 0.1 eV, is highest (0.42) at +1.05 eV. Within 1.5 eV of the Fermi level it is lowest (0.26) at −0.40 eV.", "The rest of the states lies in shells that aren't named, such as most elements' outer s, or in no orbital, as between the atoms. At the Fermi level it is so large that the named shells are a poor description. Most metals' empty p shells aren't projected on, so their neighbours' counts and shares take in part of that weight."]}, "run_times": {"this_property": ["Our DFT code, r²SCAN single point with density of states, 2 runs (19 atoms, 5×5×5 k-mesh, 10×10×10 k-mesh for the density of states): 78 s to 2.0 min each on 16 vCPUs (Intel Xeon).", "Of these, the runs added for the analysis of the shells (methods run: r²SCAN) used 31 vCPU-minutes.", "Of these, the runs added for the analysis of the Fermi level (methods run: r²SCAN) used 21 vCPU-minutes.", "A calculation may also rest on runs that weren't added for it."]}}